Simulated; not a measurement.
{"title": "A matched pair for the selective deposition of Ru: Ru(EtCp)(dmpd), with no inhibitor, on Co(0001) and on SiO₂", "precursor": "Ru(EtCp)(dmpd) [(2,4-dimethylpentadienyl)(ethylcyclopentadienyl)ruthenium]", "co-reactant": "H₂ [hydrogen]", "series": ["Selective deposition: Ru(EtCp)(dmpd) [(2,4-dimethylpentadienyl)(ethylcyclopentadienyl)ruthenium], with no inhibitor, on two surfaces. The first is each member in turn, and the second is amorphous SiO₂ with 4.1 OH per nm²", "Selective deposition: each precursor, with no inhibitor, on two surfaces. The first is bare Co(0001), and the second is amorphous SiO₂ with 4.1 OH per nm²"], "method": "Plane-wave PAW DFT, on periodic slabs. Learned potentials quenched any glass and proposed the poses and paths, and r²SCAN+rVV10 refined the lowest, so it gives the structures, bond lengths and charges. The other functionals' energies are single points on those structures, with hybrids only where the slab has a gap. A lower pose or path may exist, and only a few sorts of first reaction were searched.", "known_errors": "Such calculations failed our test of whether they predict a measured selectivity. A kinetic rule, which we fixed beforehand, turned their energies into a call of growth on one surface, on the other, or with no selectivity. It was right for 22 of 50 published cases (44%), where always saying “no selectivity” is right for 25. Of the 25 selective cases it got 6 and had 3 backwards, and it called 9 of the other 25 selective. Where all the functionals agreed it was right for 19 of 38. On 24 further cases it got 11, as does that same guess. This tests the slabs, the energies and that rule together, and says nothing of any one energy's accuracy. The simpler comparisons of rates that are given here weren't tested themselves, and neither they nor the methods' agreement should be read as a forecast of whether or where a film grows. Each surface is one small, ideal patch, which is taken to stay as it is. A rate is that of the most reactive site that was found, however scarce, so a face with few such sites can seem as reactive as one with many. Steps, grain boundaries, dirt, later reactions, the precursor's decomposition in the gas and the growth of nuclei are left out, so a ratio of first steps' rates isn't a film's selectivity. This method's transition states missed our check against measurements: r²SCAN+rVV10 put 18 of 19, mostly of small molecules on silicon and metals, lower against the gas than experiments do, and was off by 0.38 eV on average (76% of their mean size, or 3.7 decades in a rate at 250 °C), and rev-vdW-DF2 by 0.30 eV (59%). A second check judged r²SCAN+rVV10's mean errors by pass marks that we fixed beforehand. Its measurements are mostly of small molecules, and its desorptions mostly of weakly bound ones, near 200 K. The 55 free-energy barriers to desorption from metals were 22% off, mostly too high, which passes, but is no better than guessing one value for all (rev-vdW-DF2 was 30% off, mostly too low, and misses). Without Au and Ag r²SCAN+rVV10's error is 32%, which would miss. The 31 on bare oxides and graphite were 18% off, which passes (rev-vdW-DF2 was 29% off, and misses). The 20 prefactors of desorption were 1.5 decades off, mostly too high, which only just passes, but is no better than guessing one value for all. The 16 free-energy barriers to a first reaction on metals were 26% off, mostly too low, which misses (rev-vdW-DF2 was 26% off, mostly too low, and misses). The 14 free-energy barriers to a layer's decomposition on metals were 51% off, mostly too high, which misses, and is no better than guessing one value for all (rev-vdW-DF2 was 50% off, and misses). The worst was four times too high, in a perfect layer that left its fragments no free site, and 3 more layers gave no value. The 10 chances that a precursor reacts at a collision were 4.2 decades off, too high in 8, which misses, and is no better than guessing one value for all (rev-vdW-DF2 was 4.0 decades off, too high in 8, and misses). About half of those references are our estimates from the dose that saturates a face, whereas the calculation is for its best site. The 12 chances that H₂ or CH₄ reacts at a collision with a metal were 1.6 decades off, too high in 12, which passes (rev-vdW-DF2 was 1.0 decades off, too high in 10, and passes). The 43 full layers' densities were 27% off, which misses. On metals the outcome was right for 42 of 43 molecules that react on heating, and 18 of 27 that leave whole, which misses. Another 5 of its slowest cases hadn't ended. No rate was checked for a precursor of Mo, Ru or Hf, on a native oxide, or for any precursor on a layer. The SiO₂ slab isn't in its lowest form. The values here count from the slab as it was prepared, unless they say otherwise.", "definitions": "Energies are electronic ones, in eV, with no zero-point term. A binding energy, a top and a reaction energy count from the surface and the molecule apart, and are negative where they lie lower. A reaction's top is its highest saddle, or what stands in for one, and its products may lie higher still. Its barrier is that top above the whole molecule's bound state, as it's given. No barrier was searched between that state and the gas or a path's start, so the desorption barrier is taken as the binding's size. A reaction's values are those of the site where its path was followed, and its product may lie lower at another. A table of the fastest reaction's rates takes each method's own fastest at each temperature. A star marks what is bound to the surface, and ·H a molecule or ligand that has taken up a hydrogen.", "rates": {"about": "Rates are by transition-state theory, from each named method's energies on r²SCAN+rVV10's structures, with a value for each temperature. The spread is the range of the methods' logarithms. rev-vdW-DF2 and optB88-vdW are close kin, so their agreement shows little. Gases are ideal, with their translation, rigid rotation, symmetry number and spin. Calculated vibrations are r²SCAN+rVV10's harmonic ones, of the whole molecule and of the surface's light atoms that it engages. A small imaginary one counts as real, and any under 50 cm⁻¹ is raised to that. Estimated vibrations come from a rule of ours, which turns a gas's rigid motions into soft vibrations and is fitted to calculated ones, so their prefactors are only typical ones. On 919 calculated states, most of them outside that fit, it misses the free energy's thermal part by 12% on average (about 13-fold in a rate at 280 °C), and by far more with bulky ligands, so it's shifted to match a like calculated state where there is one. Where H₂ meets a precursor's fragment, the estimate for a top or an added product is instead the median of the like calculated ones, which misses those by 7% on average. Every site is taken to cover 0.2 nm², to match the calculated one, to ignore its neighbours and to trap each molecule that strikes it while it's empty. Desorption follows from that by detailed balance. “At once” marks a constant over kT/h, about 10¹³ s⁻¹, where this theory fails and no spread is given. A reaction's rate is how fast an unreacted site is converted for good, if that were its only reaction. A product can fall back until its by-product leaves, or until a further step uses it up, which is assumed to take a second. Only the time that a site spends unreacted is counted, so a rate can exceed that step's. An H atom that splits off an arriving molecule on a metal is assumed not to return. The rate includes the wait for a molecule, so it can't exceed the collisions, and methods that all reach that limit may still differ on the barrier. Tunnelling, other conformers and a weakly bound molecule's free gliding are left out, so the spread isn't the whole error. These are single steps on an ideal face, and not rates of growth.", "celsius": [150, 250, 350], "pressures_Pa": {"precursor": 10, "co-reactant": 100}}, "surfaces": {"Co(0001)": {"is": "bare Co(0001)", "work_function_eV": {"r²SCAN+rVV10": 5.11}}, "SiO₂": {"is": "amorphous SiO₂ with 4.1 OH per nm²", "note": "This is one patch of 1.5 nm² of one glass, whose sites differ from each other and from other patches'. It has strained small rings, and hollows about 5 Å deep.", "slab's_band_edges_from_the_vacuum_eV": {"r²SCAN+rVV10": {"highest_filled": -8.15, "lowest_empty": -1.93}, "HSE06-D3(BJ)": {"highest_filled": -9.09, "lowest_empty": -1.75}}}}, "precursor_on_the_clean_surfaces": {"Co(0001)": {"cell": "0.84 nm², 64 atoms before the gas, 3×3 k-points and 510 eV", "doubts": ["Some of these results are doubtful; see the notes after them."], "whole_molecule": {"shortest_distances_Å": {"its H to the face's Co": 2.11}, "its_most_stretched_bond": "Ru–C, by 3%", "bader_charge_of_the_bound_molecule_e": 0.0, "binding_energy_eV": {"r²SCAN+rVV10": -1.24, "rev-vdW-DF2": -1.0, "optB88-vdW": -1.16, "spread": "0.24 eV (19%)"}, "vibrations": "calculated", "desorption": {"log10_prefactor_per_second_at_250_C": 17.6, "log10_rate_constant_per_second": {"r²SCAN+rVV10": [3.3, 6.1, 7.9], "rev-vdW-DF2": [6.3, 8.4, 9.9], "optB88-vdW": [4.3, 6.9, 8.6], "spread": [3.0, 2.3, 2.0]}}}, "fastest_reaction_by_r²SCAN+rVV10_at_250_C": {"equation": "Ru(EtCp)(dmpd) → C₁₄H₁₉Ru* + H*, by C–H scission", "doubts": ["Some of these results are doubtful; see the notes after them."], "sort": "scission of one of its C–H bonds", "lengths_at_its_top_Å": {"C–H, parting": 1.09}, "bader_charge_of_the_gas's_atoms_at_its_end_e": -1.34, "barrier_eV": {"r²SCAN+rVV10": 0.57, "rev-vdW-DF2": 0.59, "optB88-vdW": 0.56, "spread": "0.03 eV (5%)"}, "top_eV": {"r²SCAN+rVV10": -0.68, "rev-vdW-DF2": -0.41, "optB88-vdW": -0.6, "spread": "0.27 eV (40%)"}, "reaction_energy_eV": {"r²SCAN+rVV10": -2.2, "rev-vdW-DF2": -1.77, "optB88-vdW": -1.7, "spread": "0.50 eV (23%)"}, "vibrations": "calculated", "log10_prefactor_per_second_at_250_C": 12.9, "notes_on_the_results": {"doubts": ["Its saddle is very loose, or another motion's.", "On its path the molecule comes near its periodic image, so the values include that contact.", "Its reaction energy is that of a lower form of the product, to which no way was calculated."]}}, "log10_rate_of_the_fastest_reaction_per_site_per_second": {"r²SCAN+rVV10": [4.2, 4.1, 4.0], "rev-vdW-DF2": [3.9, 3.3, 2.7], "optB88-vdW": [4.2, 4.1, 3.9], "spread": [0.3, 0.8, 1.3]}, "other_reactions": [{"equation": "Ru(EtCp)(dmpd) → Ru(EtCp)* + dmpd*", "doubts": ["Some of these results are doubtful; see the notes after them."], "r²SCAN+rVV10": {"top_eV": -0.68, "reaction_energy_eV": -2.48}, "notes_on_the_results": {"doubts": ["On its path the molecule comes near its periodic image, so the values include that contact."]}}, {"equation": "Ru(EtCp)(dmpd) → Ru(dmpd)* + EtCp*", "notes_on_the_results": {"doubts": ["No path was found."]}}], "notes_on_the_results": {"doubts": ["The lowest pose, at -2.00 eV in r²SCAN+rVV10, has one of the molecule's own bonds open. It isn't taken as the bound molecule, as a reaction's path opens such a bond on its way. That can be easy, and a molecule that settles in that pose is held more firmly, and may face higher barriers, than is given.", "No result was reached for scission of its Ru–EtCp bond, which might be fast."]}}}, "co_reactant_on_the_clean_surface": {"Co(0001)": {"cell": "0.84 nm², 64 atoms before the gas, 3×3 k-points and 510 eV", "whole_molecule": {"shortest_distances_Å": {"its H to the face's Co": 1.62}, "its_most_stretched_bond": "H–H, by 18%", "bader_charge_of_the_bound_molecule_e": -0.08, "binding_energy_eV": {"r²SCAN+rVV10": -0.34, "rev-vdW-DF2": -0.27, "optB88-vdW": -0.21, "spread": "0.13 eV (38%)"}, "vibrations": "calculated", "desorption": {"log10_prefactor_per_second_at_250_C": 14.1, "log10_rate_constant_per_second": {"r²SCAN+rVV10": [10.8, 11.4, 11.9], "rev-vdW-DF2": [11.6, 12.1, 12.4], "optB88-vdW": [12.4, 12.7, 12.9], "spread": [1.6, 1.3, 1.0]}}}, "fastest_reaction_by_r²SCAN+rVV10_at_250_C": {"equation": "H₂ → H* + H*", "doubts": ["Some of these results are doubtful; see the notes after them."], "sort": "scission of its H–H bond", "lengths_at_its_top_Å": {"H–H, parting": 1.14}, "bader_charge_of_the_gas's_atoms_at_its_end_e": -0.71, "barrier_eV": {"r²SCAN+rVV10": 0.06, "rev-vdW-DF2": 0.06, "optB88-vdW": 0.09, "spread": "0.03 eV"}, "top_eV": {"r²SCAN+rVV10": -0.27, "rev-vdW-DF2": -0.21, "optB88-vdW": -0.11, "spread": "0.16 eV (59%)"}, "reaction_energy_eV": {"r²SCAN+rVV10": -1.28, "rev-vdW-DF2": -0.98, "optB88-vdW": -0.89, "spread": "0.39 eV (30%)"}, "vibrations": "calculated", "notes_on_the_results": {"doubts": ["By r²SCAN+rVV10 at 250 °C its H could return within a second, so its rate holds only if that H is carried off."]}}, "log10_rate_of_the_fastest_reaction_per_site_per_second": {"r²SCAN+rVV10": [6.3, 6.2, 6.2], "rev-vdW-DF2": [6.2, 6.2, 6.1], "optB88-vdW": [6.1, 6.0, 5.9], "spread": [0.2, 0.2, 0.3]}}}, "co_reactant_on_what_the_precursor_leaves_at_250_C": {"SiO₂": {"the_fragment": "It's the product of O–H* + Ru(EtCp)(dmpd) → O–Ru(EtCp)* + Hdmpd. The fragment is taken as given. By r²SCAN+rVV10 at 250 °C and 10 Pa it forms at 10^-3.0 s⁻¹ for each site. That first reaction has doubts of its own. An atom that is called the face's may be the fragment's.", "whole_molecule": {"shortest_distances_Å": {"its H to the face's Ru": 1.74}, "its_most_stretched_bond": "H–H, by 15%", "bader_charge_of_the_bound_molecule_e": -0.03, "binding_energy_eV": {"r²SCAN+rVV10": -0.43, "rev-vdW-DF2": -0.35, "optB88-vdW": -0.35, "HSE06-D3(BJ)": -0.4, "ωB97M-V": -0.42, "spread": "0.08 eV (19%)"}, "vibrations": "calculated", "desorption": {"log10_prefactor_per_second_at_250_C": 15.3, "log10_rate_constant_per_second": {"r²SCAN+rVV10": [11.4, 12.1, 12.6], "rev-vdW-DF2": [12.3, 12.9, "at once"], "optB88-vdW": [12.3, 12.9, "at once"], "HSE06-D3(BJ)": [11.7, 12.4, 12.8], "ωB97M-V": [11.4, 12.2, 12.7], "spread": [0.9, 0.8, null]}}}, "fastest_reaction_by_r²SCAN+rVV10_at_250_C": {"equation": "Ru(EtCp)* + H₂ → RuH* + EtCpH", "doubts": ["Some of these results are doubtful; see the notes after them."], "sort": "transfer of its hydrogen to the fragment's EtCp", "lengths_at_its_top_Å": {"H–H, parting": 2.65, "H–C, forming": 2.07, "Ru–H, forming": 1.59}, "barrier_eV": {"r²SCAN+rVV10": 1.5, "rev-vdW-DF2": 1.35, "optB88-vdW": 1.42, "HSE06-D3(BJ)": 1.62, "ωB97M-V": 1.79, "spread": "0.44 eV (29%)"}, "top_eV": {"r²SCAN+rVV10": 1.08, "rev-vdW-DF2": 1.01, "optB88-vdW": 1.07, "HSE06-D3(BJ)": 1.22, "ωB97M-V": 1.37, "spread": "0.36 eV (33%)"}, "reaction_energy_with_the_by_product_in_the_gas_eV": {"r²SCAN+rVV10": 3.79, "rev-vdW-DF2": 3.8, "optB88-vdW": 3.93, "HSE06-D3(BJ)": 3.65, "ωB97M-V": 3.51, "spread": "0.42 eV (11%)"}, "the_same_with_the_product_settled_to_a_lower_form_which_the_rates_do_not_use_eV": {"r²SCAN+rVV10": 2.72, "rev-vdW-DF2": 3.04, "optB88-vdW": 3.13, "HSE06-D3(BJ)": 2.62, "ωB97M-V": 2.64, "spread": "0.51 eV (19%)"}, "desorption_barrier_of_the_by_product_eV": {"r²SCAN+rVV10": 3.89, "rev-vdW-DF2": 3.82, "optB88-vdW": 3.94, "HSE06-D3(BJ)": 3.64, "ωB97M-V": 3.35, "spread": "0.59 eV (15%)"}, "vibrations": "calculated and estimated", "log10_prefactor_per_second_at_250_C": 12.9, "notes_on_the_results": {"doubts": ["By r²SCAN+rVV10 at 250 °C its product mostly falls back, so its rate rests on the assumed further step, and would be higher if that is quicker.", "Its saddle is very loose, or another motion's."]}}, "log10_rate_of_the_fastest_reaction_per_site_per_second": {"r²SCAN+rVV10": [-10.3, -10.3, -10.3], "rev-vdW-DF2": [-11.1, -11.0, -11.0], "optB88-vdW": [-11.2, -11.1, -11.1], "HSE06-D3(BJ)": [-11.8, -11.3, -11.2], "ωB97M-V": [-13.6, -12.8, -12.5], "spread": [3.3, 2.5, 2.2]}, "other_reactions": [{"equation": "Ru(EtCp)* + H₂ → RuH(EtCp)* + H*, with that H on an atom that held the fragment", "doubts": ["Some of these results are doubtful; see the notes after them."], "r²SCAN+rVV10": {"top_eV": 0.44, "reaction_energy_eV": 0.41}, "notes_on_the_results": {"doubts": ["At 250 °C its product mostly falls back.", "Its product is only a shoulder just past the saddle, and no settled form of it was found."]}}]}}, "comparison": {"about": "These are calculated steps on ideal slabs, and no forecast of whether or where a film grows, even where the methods agree. A rule that we built on such steps called 22 of 50 published cases of selective deposition rightly (44%), where always saying “no selectivity” gets 25. What follows comes from the same states as the rates above. The precursor's uptake is how often an empty site gains it for at least a second. Where the bound molecule stays that long, every collision is assumed to count, less any that a calculated saddle before that state turns back. Otherwise it's the collisions times the chance of its likeliest reaction that leaves its central atom there. It has a range where a product can fall back or carry that atom off, or where the whole molecule, if it ignored its neighbours, would fill most sites but leaves within a second, as the further step that uses that state up takes a second or no time. Where r²SCAN+rVV10 has a by-product leave within that second, its calculated exit is the further step, and gives no range.", "log10_of_the_precursor's_uptake_on_Co(0001)_over_that_on_SiO₂": {"r²SCAN+rVV10": ["0.0 to 7.8", 7.1, 5.7], "rev-vdW-DF2": ["-0.1 to 9.3", 7.2, 5.1], "optB88-vdW": ["0.0 to 4.3", 4.3, 3.2], "spread": [5.0, 2.9, 2.5]}, "at_250_C": "By r²SCAN+rVV10, on Co(0001) the precursor is taken up by reacting (Ru(EtCp)(dmpd) → C₁₄H₁₉Ru* + H*, by C–H scission), at about 10^4 s⁻¹. On SiO₂ the precursor is taken up by reacting (O–H* + Ru(EtCp)(dmpd) → O–Ru(EtCp)* + Hdmpd), at very roughly 10^-3 s⁻¹. On SiO₂ the top is approximate, so the rate is rough. Its calculated uptake is at least tenfold faster on Co(0001) by all 3 methods."}, "run_times": {"about": "Measured hours of all the calculations that this pair draws on, most of which other records share. A card is a GPU.", "programs": ["dft", "dft", "PET-MAD-S 1.6.0", "PET-OMat-S 1.0.0", "dft-python", "simple-dftd3 1.7"], "r²SCAN+rVV10": {"core_hours": 2218.41, "card_hours": 0.22}, "rev-vdW-DF2": {"core_hours": 62.82}, "optB88-vdW": {"core_hours": 61.92}, "HSE06-D3(BJ)": {"core_hours": 38.29, "card_hours": 0.1}, "ωB97M-V": {"core_hours": 86.62, "card_hours": 0.32}, "searches, and other runs": {"core_hours": 350.82, "card_hours": 0.2}}}